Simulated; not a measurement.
{"formula": "ScAl2F9", "space_group": "P-3m1", "property": "infrared spectrum", "method": {"name": "r²SCAN, from the harmonic vibrations at Γ and the Born charges", "program": "dft", "known_error": "In our tests of r²SCAN on 200 measured infrared and Raman lines of 41 crystals, half of the frequencies were within 1.6% and nine in ten within 7%, soft ones worst, but no intensity was compared with a measurement."}, "notes": ["By symmetry, the optical modes are 3A1g + 4Eg, seen in Raman spectra alone; 5A2u + 7Eu, seen in infrared spectra alone; and 2A1u + A2g, seen in neither.", "Only a few kinds of bond are examined in naming a mode's motion, so it may also stretch others.", "The lines are at their harmonic, transverse frequencies. Stability away from Γ wasn't calculated. Intensities are areas, averaged over directions and for a mole of the formula as it's written. A relative one has the largest as 100, and is null where symmetry forbids the line. Brackets give the direction of the field that is absorbed. Only the main shares of the kinetic energy are given.", "The remaining notes are on the crystal's structure and ground state.", "The gap of a halide in r²SCAN is typically 25 to 35% too narrow, by our tests."], "values": {"infrared_active_lines": 12, "strongest_line_cm-1": 608, "its_intensity_km_per_mol": 2015, "total_intensity_km_per_mol": 5093, "highest_polar_longitudinal_frequency_cm-1": 769, "lines": [{"frequency_cm-1": 53, "symmetry": "A1u", "relative_intensity": null, "raman_active": false, "kinetic_energy": "F 100%"}, {"frequency_cm-1": 72, "symmetry": "Eu (⊥ c)", "relative_intensity": 0, "raman_active": false, "kinetic_energy": "F 99%"}, {"frequency_cm-1": 105, "symmetry": "A2g", "relative_intensity": null, "raman_active": false, "kinetic_energy": "F 100%"}, {"frequency_cm-1": 113, "symmetry": "Eg", "relative_intensity": null, "raman_active": true, "kinetic_energy": "F 98%"}, {"frequency_cm-1": 206, "symmetry": "Eu (⊥ c)", "relative_intensity": 0, "raman_active": false, "kinetic_energy": "F 100%"}, {"frequency_cm-1": 217, "symmetry": "A1u", "relative_intensity": null, "raman_active": false, "kinetic_energy": "F 100%"}, {"frequency_cm-1": 266, "symmetry": "Eu (⊥ c)", "relative_intensity": 46, "raman_active": false, "kinetic_energy": "F 49%, Sc 46%"}, {"frequency_cm-1": 280, "symmetry": "A2u (∥ c)", "relative_intensity": 28, "raman_active": false, "kinetic_energy": "F 52%, Sc 39%"}, {"frequency_cm-1": 282, "symmetry": "Eg", "relative_intensity": null, "raman_active": true, "kinetic_energy": "F 98%"}, {"frequency_cm-1": 287, "symmetry": "A1g", "relative_intensity": null, "raman_active": true, "kinetic_energy": "F 92%"}, {"frequency_cm-1": 322, "symmetry": "A2u (∥ c)", "relative_intensity": 1, "raman_active": false, "kinetic_energy": "F 95%"}, {"frequency_cm-1": 324, "symmetry": "Eu (⊥ c)", "relative_intensity": 1, "raman_active": false, "kinetic_energy": "F 98%"}, {"frequency_cm-1": 407, "symmetry": "Eu (⊥ c)", "relative_intensity": 15, "raman_active": false, "kinetic_energy": "Al 44%, F 39%, Sc 17%"}, {"frequency_cm-1": 444, "symmetry": "A2u (∥ c)", "relative_intensity": 2, "raman_active": false, "kinetic_energy": "Al 40%, Sc 33%, F 28%"}, {"frequency_cm-1": 456, "symmetry": "Eg", "relative_intensity": null, "raman_active": true, "kinetic_energy": "Al 55%, F 45%"}, {"frequency_cm-1": 479, "symmetry": "A1g", "relative_intensity": null, "raman_active": true, "kinetic_energy": "Al 69%, F 31%"}, {"frequency_cm-1": 486, "symmetry": "Eu (⊥ c)", "relative_intensity": 4, "raman_active": false, "kinetic_energy": "F 75%, Sc 18%", "motion": "stretches Al–F"}, {"frequency_cm-1": 572, "symmetry": "Eg", "relative_intensity": null, "raman_active": true, "kinetic_energy": "F 58%, Al 42%", "motion": "stretches Al–F"}, {"frequency_cm-1": 605, "symmetry": "A2u (∥ c)", "relative_intensity": 54, "raman_active": false, "kinetic_energy": "F 76%, Al 22%", "motion": "stretches Al–F"}, {"frequency_cm-1": 608, "symmetry": "Eu (⊥ c)", "relative_intensity": 100, "raman_active": false, "kinetic_energy": "F 76%, Al 22%", "motion": "stretches Al–F"}, {"frequency_cm-1": 706, "symmetry": "A2u (∥ c)", "relative_intensity": 0, "raman_active": false, "kinetic_energy": "F 86%", "motion": "stretches Al–F"}, {"frequency_cm-1": 738, "symmetry": "A1g", "relative_intensity": null, "raman_active": true, "kinetic_energy": "F 77%, Al 23%", "motion": "stretches Al–F"}]}, "structure": {"cell": {"a": 5.269, "c": 6.531}, "sites": [["Sc", "1a", 0, 0, 0], ["Al", "2d", "1/3", "2/3", 0.3471], ["F", "3f", 0.5, 0, 0.5], ["F", "6i", 0.1749, 0.8251, 0.1843]], "relaxed_in": "r²SCAN", "starting_structure": "a calculated one, made by putting other elements into a structure from the Materials Project or the Crystallography Open Database and relaxing it with the learned potential PET-OMat"}, "ground_state": {"method": "r²SCAN", "program": "dft", "energy_above_hull_meV_per_atom": 15, "magnetic_order": "none"}, "notes_on_the_results": {"notes": ["The Born charges, as means over directions and each element's atoms, are 3.53 for Sc, 3.16 for Al and −1.09 for F. A line's dipole needn't follow from the mean Born charges, since their principal values run from −2.02 to −0.68 for F."]}, "run_times": {"this_property": ["r²SCAN DFPT Γ-point phonons, permittivity and Born charges with their ground state (12 atoms, 72 k-points, further k-points of its own for the field's response): 14 s on 16 vCPUs (Intel Xeon)."]}}